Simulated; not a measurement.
{"material": "amorphous SiO₂/largely crystalline HfO₂ with an oxide layer of 75% Ge and 25% Gd", "family": "dipole layers between amorphous silica and largely crystalline hafnia", "design": {"dopant": "Gd", "codopant": "Ge", "share": 75}, "added_cations_1e14_per_cm2": {"Gd": 1.81, "Ge": 5.44}, "method": "Learned potentials made this structure. NEP89 quenched the two films, and PET-MAD relaxed them, and then, with every mass set to 25 u, melted the middle of the stack at 5000 K, held it at 3200 K for 4.5 ps, cooled it to 1400 K in 9 ps and then to 100 K, and relaxed it. r²SCAN in VASP at 420 eV (PAW, Γ point, dipole correction) then relaxed it for up to 12 steps, towards 0.12 eV/Å. Atoms tagged 0 stayed where the potentials put them, and those tagged 2 moved as one body. A threshold shift is the vacuum step of a blank, which is the same stack with a layer of HfO₂, less this stack's. The learned potential is poor for open 4f shells, so it melted Y in place of Gd, and only the DFT relaxation tells the two apart. There Gd is trivalent, with its 4f electrons held in the core, so their levels are left out of the gap. Our DFT code has no PAW file of Eu, Gd or Yb with 4f in the core, so VASP calculated these cells. The undoped ones are our DFT code's.", "check_against_measurements": "This method missed its check: for six elements, differences between mean shifts were 0.32 V off, where 0.25 was allowed and predicting no change gives 0.44. That supports a large change's direction, and not its size. The other quantities are unchecked. Measured with Gd alone, in other stacks: about −0.35 V from a cap of unknown dose, though +0.11 V without the gate's silicon overlayer (Caraveo-Frescas et al., Applied Physics Letters, 2012). No measured shift was compared for Ge.", "limits": "There is no silicon channel, gate metal or fixed charge, and the layer was put at the interface by hand. The potentials have no explicit long-range electrostatics. PET-MAD's energies favour large dipoles more than r²SCAN's do, so it probably exaggerates differences between layers. The slab's free faces can set its gap. The melt's height is fixed by an assumed volume for each oxide, which the added thickness mostly repeats.", "note": "This is one small glass. Its step scatters from glass to glass by 0.6 to 1.2 V, depending on the layer, so only the mean of many is a prediction. A state's shares are of its weight inside VASP's PAW spheres, and another division would give other shares.", "zero_of_the_shifts": "The blank only adds HfO₂ to HfO₂, which should shift nothing, yet its vacuum step lies 0.26 ± 0.05 V from that of the stack with no layer, for an unknown cause. So the zero of these shifts is unsure by about that much, and those from the blank were mostly more negative than the measured ones. This layer's mean shift is negative from the blank and positive from the stack with no layer, so the calculation doesn't show which way it moves a threshold.", "threshold_shift_of_all_cells_V": {"mean": -0.176, "standard_error": 0.08, "cells": 125, "mean_from_the_stack_with_no_layer": 0.092}, "r2SCAN": {"vacuum_step_hafnia_less_silica_eV": 1.692, "slab_gap_eV": 1.243, "highest_filled_state_shares": {"O": 0.94, "Si": 0.0, "Hf": 0.06, "Ge": 0.0, "Gd": 0.0}, "lowest_empty_state_shares": {"O": 0.52, "Si": 0.08, "Hf": 0.02, "Ge": 0.36, "Gd": 0.03}, "threshold_shift_V": -2.981, "largest_force_left_eV_per_angstrom": 0.311, "dopants": {"Gd": {"effective_coordination_number": 4.57, "oxygen_bond_angstrom": 2.254, "share_of_its_oxygens_on_Si": 0.25, "share_of_its_oxygens_on_Hf": 0.75}, "Ge": {"effective_coordination_number": 4.02, "oxygen_bond_angstrom": 1.778, "share_of_its_oxygens_on_Si": 0.3, "share_of_its_oxygens_on_Hf": 0.65}}, "Si_O_Si_bridges": 40, "oxygens_on_one_Si": 16, "O_O_bonds": 0}, "structure_from_the_learned_potentials": {"cell_angstrom": [10.5, 10.5, 29.0], "elements": "O O O Si O Si Si Si Si O O O Si O O Si O O Si O Si O O Si O Si O Si O Si O O O O O Si O O Si O Si O O O O O O Si O O O O O O O Si O Si Si Si Si O Si O O O O O Si O O O O Hf O Hf Hf O O O O O O O O O Hf Hf O O O Hf O Hf O O O O Hf O Hf O O O Hf O Hf Hf O O O O Hf Hf Hf O Hf Hf O Hf O O O Hf Hf Hf O O O Hf O Hf O O O O O O O O Hf O O O O O O O O Ge Ge Ge O O O O Ge O O O O O Ge Ge Gd Gd O", "tags": "10100111100101111100001100001000111111010101001000010001111010110101010022122122122221112121112222212211211121221221111211112212122111212111122211111111111111111111111", "positions_angstrom": [[3.315, 2.268, 12.009], [8.64, 5.703, 7.473], [2.461, 9.894, 9.018], [5.654, 4.928, 6.664], [6.681, 10.021, 8.773], [5.996, 0.986, 9.074], [5.327, 6.052, 15.981], [2.118, 2.41, 13.106], [1.869, 4.92, 9.166], [6.353, 4.644, 8.11], [8.553, 8.902, 7.355], [10.254, 2.538, 15.121], [1.719, 0.686, 8.454], [5.442, 0.974, 12.692], [7.468, 6.04, 11.797], [8.606, 1.229, 10.291], [4.769, 0.91, 10.132], [9.726, 2.343, 9.955], [2.967, 1.622, 5.885], [2.766, 3.223, 5.574], [8.082, 9.222, 8.853], [2.188, 3.916, 7.943], [8.176, 7.871, 9.924], [0.674, 2.584, 10.573], [8.873, 7.211, 5.326], [7.969, 4.474, 8.32], [9.904, 9.843, 5.314], [2.728, 4.519, 6.528], [8.9, 3.832, 12.448], [0.227, 0.651, 5.855], [0.451, 7.987, 6.696], [4.494, 1.259, 5.392], [7.326, 1.961, 14.253], [9.986, 6.036, 11.258], [8.335, 4.577, 9.866], [2.242, 8.366, 9.249], [1.617, 1.588, 9.766], [5.563, 7.207, 10.41], [8.563, 2.838, 5.932], [3.222, 10.154, 12.027], [8.208, 5.837, 5.903], [7.206, 1.818, 9.748], [2.876, 1.287, 7.479], [6.791, 1.363, 20.118], [8.455, 3.114, 7.546], [5.592, 3.574, 5.798], [0.693, 2.203, 12.182], [9.53, 8.482, 6.142], [0.432, 0.506, 7.471], [6.58, 5.996, 5.855], [1.726, 0.815, 5.193], [2.083, 3.911, 13.659], [4.114, 5.325, 6.789], [0.811, 6.047, 8.482], [7.326, 1.817, 5.517], [6.965, 7.433, 11.188], [6.42, 4.938, 15.554], [4.169, 0.889, 11.675], [4.042, 6.586, 10.671], [1.43, 6.865, 7.23], [5.901, 1.077, 14.225], [1.761, 5.754, 6.079], [8.676, 5.0, 11.395], [1.158, 4.115, 10.37], [8.563, 4.352, 5.247], [3.315, 5.499, 9.687], [5.712, 1.647, 7.631], [3.024, 7.844, 10.545], [5.797, 2.002, 6.06], [7.216, 8.656, 12.215], [2.737, 7.598, 7.86], [9.898, 2.016, 5.551], [8.183, 3.062, 21.993], [9.657, 10.061, 23.378], [1.18, 9.538, 15.309], [9.659, 3.061, 23.378], [1.82, 8.311, 22.275], [7.582, 6.159, 17.7], [0.453, 4.809, 23.746], [2.933, 6.561, 21.99], [1.367, 2.878, 17.049], [5.654, 6.563, 21.796], [8.512, 1.312, 23.807], [3.261, 4.811, 23.804], [8.181, 6.564, 21.994], [9.075, 2.541, 18.848], [8.158, 7.973, 18.566], [8.371, 6.195, 15.824], [0.452, 8.312, 23.749], [2.06, 7.089, 17.806], [5.653, 10.061, 21.797], [8.3, 4.438, 18.721], [6.98, 4.494, 20.174], [0.843, 6.631, 19.647], [0.406, 3.06, 21.79], [5.701, 1.31, 23.753], [2.935, 3.061, 21.99], [8.512, 8.313, 23.807], [4.407, 3.06, 23.38], [6.413, 3.493, 18.035], [7.07, 1.312, 22.282], [3.26, 1.312, 23.804], [4.181, 8.726, 19.123], [8.569, 4.046, 16.504], [7.072, 4.812, 22.28], [2.316, 0.143, 17.619], [5.453, 2.897, 19.72], [2.69, 10.24, 19.468], [0.404, 10.06, 21.791], [10.093, 0.488, 17.2], [0.404, 6.562, 21.791], [8.513, 4.814, 23.806], [6.067, 10.036, 19.609], [7.068, 8.312, 22.284], [1.822, 4.809, 22.275], [1.732, 1.423, 20.071], [1.718, 3.2, 19.109], [6.708, 2.906, 16.186], [10.414, 5.474, 15.564], [4.404, 10.06, 23.381], [1.66, 8.413, 20.095], [0.004, 4.653, 18.194], [1.738, 4.933, 20.148], [2.818, 5.73, 13.63], [1.821, 1.311, 22.274], [9.657, 6.562, 23.378], [9.319, 7.75, 16.796], [5.702, 4.81, 23.751], [3.979, 8.604, 16.298], [4.405, 6.56, 23.381], [5.656, 3.06, 21.796], [9.151, 1.993, 13.468], [2.001, 1.198, 14.157], [8.796, 7.447, 14.207], [3.259, 8.311, 23.802], [6.91, 8.26, 20.134], [0.452, 1.312, 23.746], [8.307, 10.033, 18.997], [3.641, 3.368, 19.021], [9.3, 10.382, 13.99], [1.168, 0.873, 16.184], [2.932, 10.061, 21.991], [8.181, 10.062, 21.994], [5.7, 8.311, 23.756], [7.422, 1.249, 16.958], [4.053, 5.99, 12.146], [10.059, 8.769, 12.064], [1.726, 7.337, 13.805], [6.27, 7.355, 15.494], [8.712, 0.994, 18.116], [3.751, 7.652, 17.828], [10.433, 3.879, 16.449], [0.619, 8.298, 9.603], [3.964, 5.832, 15.152], [4.436, 0.795, 19.515], [9.046, 10.305, 9.576], [9.99, 7.667, 10.722], [8.56, 0.992, 11.845], [9.406, 6.728, 19.48], [5.112, 1.99, 15.297], [6.09, 10.033, 14.759], [6.435, 9.109, 17.612], [5.693, 8.962, 16.065], [8.67, 8.917, 13.306], [0.829, 7.556, 15.965], [1.567, 9.548, 13.227], [4.831, 6.286, 17.523]]}, "structure_after_r2SCAN": {"cell_angstrom": [10.5, 10.5, 29.0], "elements": "O O O Si O Si Si Si Si O O O Si O O Si O O Si O Si O O Si O Si O Si O Si O O O O O Si O O Si O Si O O O O O O Si O O O O O O O Si O Si Si Si Si O Si O O O O O Si O O O O Hf O Hf Hf O O O O O O O O O Hf Hf O O O Hf O Hf O O O O Hf O Hf O O O Hf O Hf Hf O O O O Hf Hf Hf O Hf Hf O Hf O O O Hf Hf Hf O O O Hf O Hf O O O O O O O O Hf O O O O O O O O Ge Ge Ge O O O O Ge O O O O O Ge Ge Gd Gd O", "tags": "10100111100101111100001100001000111111010101001000010001111010110101010022122122122221112121112222212211211121221221111211112212122111212111122211111111111111111111111", "positions_angstrom": [[3.285, 2.412, 11.955], [8.64, 5.703, 7.473], [2.476, 9.896, 8.975], [5.654, 4.928, 6.664], [6.681, 10.021, 8.773], [5.988, 0.988, 9.082], [5.26, 6.327, 16.02], [2.12, 2.584, 13.092], [1.867, 4.923, 9.18], [6.353, 4.644, 8.11], [8.553, 8.902, 7.355], [10.225, 2.735, 15.101], [1.719, 0.686, 8.454], [5.44, 1.165, 12.624], [7.481, 6.08, 11.772], [8.594, 1.239, 10.319], [4.739, 0.966, 10.104], [9.716, 2.339, 9.946], [2.967, 1.622, 5.885], [2.766, 3.223, 5.574], [8.082, 9.222, 8.853], [2.188, 3.916, 7.943], [8.152, 7.87, 9.887], [0.655, 2.584, 10.578], [8.873, 7.211, 5.326], [7.969, 4.474, 8.32], [9.904, 9.843, 5.314], [2.728, 4.519, 6.528], [8.949, 3.887, 12.42], [0.227, 0.651, 5.855], [0.451, 7.987, 6.696], [4.494, 1.259, 5.392], [7.317, 2.178, 14.174], [10.004, 6.08, 11.205], [8.34, 4.591, 9.858], [2.236, 8.378, 9.248], [1.589, 1.576, 9.765], [5.526, 7.184, 10.446], [8.563, 2.838, 5.932], [3.191, 10.297, 12.037], [8.208, 5.837, 5.903], [7.202, 1.818, 9.744], [2.876, 1.287, 7.479], [6.785, 1.766, 20.125], [8.455, 3.114, 7.546], [5.592, 3.574, 5.798], [0.699, 2.236, 12.186], [9.53, 8.482, 6.142], [0.432, 0.506, 7.471], [6.58, 5.996, 5.855], [1.726, 0.815, 5.193], [2.021, 4.104, 13.575], [4.114, 5.325, 6.789], [0.811, 6.047, 8.482], [7.326, 1.817, 5.517], [6.939, 7.466, 11.186], [6.329, 5.182, 15.621], [4.141, 1.017, 11.658], [3.994, 6.613, 10.743], [1.43, 6.865, 7.23], [5.91, 1.286, 14.155], [1.761, 5.754, 6.079], [8.695, 5.05, 11.381], [1.13, 4.108, 10.348], [8.563, 4.352, 5.247], [3.29, 5.512, 9.742], [5.712, 1.647, 7.631], [3.012, 7.886, 10.548], [5.797, 2.002, 6.06], [7.182, 8.748, 12.126], [2.737, 7.598, 7.86], [9.898, 2.016, 5.551], [8.177, 3.481, 21.979], [9.65, 10.48, 23.364], [1.237, 9.808, 15.367], [9.652, 3.48, 23.364], [1.813, 8.73, 22.26], [7.67, 6.378, 17.754], [0.446, 5.228, 23.731], [2.926, 6.98, 21.976], [1.309, 3.178, 17.064], [5.647, 6.982, 21.782], [8.505, 1.732, 23.792], [3.254, 5.23, 23.79], [8.175, 6.984, 21.98], [9.087, 2.74, 18.738], [8.073, 8.295, 18.518], [8.279, 6.426, 15.806], [0.446, 8.731, 23.734], [2.101, 7.477, 17.864], [5.646, 10.481, 21.783], [8.187, 4.56, 18.668], [6.956, 4.833, 20.129], [0.984, 7.124, 19.735], [0.4, 3.48, 21.776], [5.694, 1.73, 23.739], [2.928, 3.481, 21.975], [8.506, 8.733, 23.792], [4.4, 3.479, 23.366], [6.347, 3.666, 18.007], [7.063, 1.732, 22.268], [3.253, 1.731, 23.789], [4.233, 9.173, 19.096], [8.476, 4.244, 16.403], [7.065, 5.232, 22.266], [2.362, 0.504, 17.66], [5.363, 3.231, 19.746], [2.743, 10.664, 19.531], [0.397, 10.479, 21.777], [10.128, 0.649, 17.141], [0.398, 6.981, 21.777], [8.506, 5.233, 23.791], [6.099, 10.437, 19.64], [7.061, 8.732, 22.269], [1.815, 5.229, 22.26], [1.746, 1.821, 20.081], [1.654, 3.584, 19.142], [6.647, 3.136, 16.152], [10.345, 5.741, 15.608], [4.397, 10.48, 23.367], [1.806, 8.866, 20.135], [-0.164, 4.901, 18.203], [1.697, 5.311, 20.129], [2.692, 5.933, 13.737], [1.814, 1.731, 22.26], [9.651, 6.981, 23.363], [9.048, 8.113, 16.597], [5.695, 5.23, 23.736], [3.989, 8.93, 16.25], [4.398, 6.979, 23.366], [5.649, 3.48, 21.782], [9.163, 2.105, 13.509], [2.052, 1.43, 14.195], [8.695, 7.521, 14.078], [3.253, 8.73, 23.788], [6.901, 8.635, 20.114], [0.445, 1.732, 23.731], [8.221, 10.362, 18.955], [3.572, 3.727, 18.983], [9.351, 10.468, 13.959], [1.234, 1.155, 16.226], [2.925, 10.481, 21.976], [8.174, 10.482, 21.98], [5.693, 8.73, 23.741], [7.465, 1.507, 16.81], [3.934, 6.113, 12.245], [10.006, 8.86, 12.018], [1.635, 7.544, 13.902], [6.224, 7.587, 15.473], [8.732, 1.218, 17.995], [3.782, 8.068, 17.836], [10.346, 4.126, 16.477], [0.612, 8.314, 9.574], [3.891, 6.064, 15.208], [4.464, 1.22, 19.534], [9.029, 10.31, 9.591], [9.975, 7.725, 10.721], [8.564, 1.051, 11.875], [9.72, 7.597, 19.223], [5.094, 2.171, 15.225], [6.15, 10.236, 14.651], [6.419, 9.426, 17.561], [5.714, 9.235, 16.011], [8.616, 9.036, 13.273], [0.681, 7.882, 16.141], [1.468, 9.727, 13.263], [4.822, 6.654, 17.553]]}, "run_times": ["melt and quench of 2 cells with the learned potential PET-MAD, 64 runs (167 atoms): 2,115 to 6,260 s each on 4 vCPUs (AMD EPYC, Intel Xeon).", "r²SCAN relaxation in VASP, 127 runs (167 atoms): 898 to 16,058 s each on 16 vCPUs (AMD EPYC, Intel Xeon).", "HSE06 single point in VASP, 4 runs (167 atoms): 1,691 to 2,529 s each on 16 vCPUs (AMD EPYC).", "r²SCAN relaxation in VASP, with no result as it passed its time limit: 24,004 s on 16 vCPUs (AMD EPYC)."]}